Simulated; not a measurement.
{"formula": "YAcPuO6", "space_group": "P-31c", "property": "effective masses", "method": {"name": "r²SCAN without spin–orbit coupling or phonons, as the bare bands' conductivity masses, averaged over each edge's carriers at 300 K", "program": "The DFT code and BoltzTraP2 26.3.1"}, "notes": ["A carrier's mass is the harmonic mean over directions.", "The distance to the next band is the least at one k-point, among the states within 0.1 eV of the edge.", "A density-of-states mass is that of one band with both spins which would hold as many carriers.", "The moments are held in their order, which a real crystal may have lost at 300 K. Another order, even of nearly the same energy, can halve or double a heavy mass.", "In reality an actinide's 5f bands are much changed by spin–orbit coupling and by correlation, which are left out, so the figures for any edge that is made of them are only a rough guide.", "Coordinates of k are in the reciprocal axes of the conventional cell.", "The remaining notes are on the crystal's structure and ground state.", "A partly filled 5f shell has several states in r²SCAN, and a calculation can end in one that is up to 0.1 eV per atom above the lowest, with another gap and another ranking of the magnetic orders.", "r²SCAN puts the filled 5f levels of plutonium too high and the empty ones too low, so the real gap may be much wider than r²SCAN's, as it was by 1.5 to 2 eV in our tests of three dioxides.", "The ground state's two gaps alone don't show whether spin–orbit coupling has inverted the bands.", "With spin–orbit coupling a gap in r²SCAN is usually too narrow, unless the bands are inverted, so it needn't be nearer the real one than the gap without.", "r²SCAN can choose the wrong magnetic order, or give one to a crystal that really has none."], "caution": "Some of these results are doubtful; see the notes after them.", "structure": {"cell": {"a": 5.787, "c": 10.292}, "sites": [["Y", "2c", "1/3", "2/3", 0.25], ["Ac", "2b", 0, 0, 0], ["Pu", "2d", "2/3", "1/3", 0.25], ["O", "12i", 0.0253, 0.3754, 0.6411]], "relaxed_in": "r²SCAN", "starting_structure": "a calculated one from the Alexandria database"}, "values": {"electron_mass_mₑ": 25, "electron_masses_by_direction_mₑ": {"in the ab plane": 25, "along c": 27}, "electron_density_of_states_mass_mₑ": 17, "effective_density_of_conduction_states_at_300_K_per_cm3": 1.7e+21, "conduction_bottom_at": "M", "distance_to_the_next_conduction_band_of_its_spin_eV": 0.0, "distance_to_the_conduction_bottom_of_the_other_spin_eV": 0.62, "hole_mass_mₑ": 9.9, "hole_masses_by_direction_mₑ": {"in the ab plane": 9.7, "along c": 10}, "hole_density_of_states_mass_mₑ": 7.7, "effective_density_of_valence_states_at_300_K_per_cm3": 5.3e+20, "valence_top_at": "M", "distance_to_the_next_valence_band_of_its_spin_eV": 0.0, "distance_to_the_valence_top_of_the_other_spin_eV": 1.24}, "ground_state": {"method": "r²SCAN", "program": "dft", "energy_above_hull_meV_per_atom": 79, "magnetic_order": "ferromagnetic", "kind_of_order_is_decided_in_this_method": false}, "notes_on_the_results": {"notes": ["Spin–orbit coupling, which is left out, takes much of r²SCAN's gap, so the real masses may be far from these, and even several times lighter.", "HSE06 puts the valence top near k = (0.25, 0.25, 0), so the holes' masses may differ from these.", "The gap of these bands, 0.80 eV, is well under HSE06's, 2.60, so their edges may be other states than the real ones, or have other shapes.", "The remaining notes are on the crystal's structure and ground state.", "The ground state's moments on plutonium are the spins alone, without the orbital moments that spin–orbit coupling brings. The real moments on plutonium, and their order, may be quite different, or they may vanish.", "The magnetic order is undecided, since the lowest states are too close to rank with confidence."], "on_the_method": {"known_error": "We have no test on magnets or on bands as narrow as its electrons' and holes', whose masses depend strongly on the functional, and whose real carriers often hop as small polarons."}}, "run_times": {"this_property": ["r²SCAN single point with band energies, 5 runs (18 atoms, 196 k-points, spin-polarised): from 18 s (bands at 28 k-points) to 2.2 min (bands at 320 k-points) on 16 vCPUs, summing to 7.5 min.", "BoltzTraP2, band interpolation and Boltzmann transport (18 atoms, 6 bands, 183 irreducible k-points): 4 s on 4 vCPUs (AMD EPYC).", "Together these used 2.0 vCPU-hours."]}}